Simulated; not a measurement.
{"formula": "MnFe3Te4", "space_group": "Cm", "property": "band gap and magnetic moments under pressure", "method": {"name": "r²SCAN, from cells of slightly less and more volume with the shape and atoms relaxed, at 0 K", "program": "dft", "known_error": "In our tests of r²SCAN on nine mostly stiff crystals without moments, the gap's dE/d ln V was on average 1.0 eV from the measured one and its dE/dP 7 meV per GPa, though a soft crystal's error per GPa can be many times that, and those tests say nothing of a magnet's slopes."}, "notes": ["The slopes leave out spin–orbit coupling, which can change them.", "The remaining notes are on the crystal's structure and ground state.", "r²SCAN's large moments can open a gap in a chalcogenide or pnictide of Fe, Co or Ni that is really a metal, as FeSe is, though a real gap may also be over twice as wide.", "r²SCAN can choose the wrong magnetic order, or give one to a crystal that really has none."], "caution": "The crystal's structure or ground state is in some doubt; see the notes after the results.", "values": {"gap_slope_with_pressure_meV_per_GPa": -69.3, "gap_slope_with_log_volume_eV": 1.86, "least_direct_gap_slope_with_log_volume_eV": 1.9, "log_moment_slope_with_log_volume": 0.26, "hydrostatic_bulk_modulus_GPa": 26.8}, "structure": {"cell": {"a": 8.335, "b": 8.451, "c": 6.155, "beta": 91.94}, "sites": [["Mn", "2a", 0, 0, 0], ["Fe", "2a", 0.0187, 0, 0.5086], ["Fe", "4b", 0.2696, 0.2561, 0.0052], ["Te", "2a", 0.2694, 0, 0.2554], ["Te", "2a", 0.7511, 0, 0.2734], ["Te", "4b", 0.0135, 0.2598, 0.742]], "relaxed_in": "r²SCAN", "starting_structure": "a guess, made by putting other elements into a known structure and scaling its cell"}, "ground_state": {"method": "r²SCAN", "program": "dft", "energy_above_hull_meV_per_atom": 107, "band_gap_eV": 0.23, "band_gap_with_spin_orbit_eV": 0.22, "magnetic_order": "antiferromagnetic", "kind_of_order_is_decided_in_this_method": false}, "notes_on_the_results": {"notes": ["With 1% less and more volume (steps of 0.01 in ln V), and the shape and atoms relaxed, in the same magnetic order, the pressure changes by +0.27 and −0.26 GPa, which is a bulk modulus of 26.8 GPa. Each 1% of volume changes a by 0.36%, b by 0.35% and c by 0.30%, and the angles too.", "The r²SCAN gap changes by −19 meV when squeezed and by +19 meV when stretched, so dE/d ln V is 1.86 eV and dE/dP is −69.3 meV per GPa.", "The least direct gap changes by −19 meV when squeezed and by +19 meV when stretched, so its dE/d ln V is 1.90 eV and its dE/dP is −71.0 meV per GPa.", "The integral of the spin density's size, which is 1.87 μB per atom, changes by −0.26% when squeezed and by +0.25% when stretched, so d ln m/d ln V is 0.26.", "The remaining notes are on the crystal's structure and ground state.", "The crystal's relaxation began in space group P-43m with 8 atoms in the primitive cell, and didn't keep that symmetry.", "The magnetic order is undecided, since the states that were compared may fill their orbitals differently."]}, "run_times": {"this_property": ["r²SCAN relaxation in a fixed cell, 7 runs (16 atoms, 96 k-points, spin-polarised): from 34 s (1 step) to 2.1 min (5 steps) on 16 vCPUs (AMD EPYC), summing to 10 min.", "r²SCAN single point with band energies, 3 runs (16 atoms, 96 k-points, bands at 122 k-points, spin-polarised): 73 to 88 s each on 16 vCPUs (AMD EPYC), summing to 4.1 min.", "Together these used 3.8 vCPU-hours."]}}